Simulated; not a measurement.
{"formula": "Sc4Rh7P6", "space_group": "Im-3m", "property": "Bader charges", "method": {"name": "r²SCAN, with Bader's analysis of the density", "program": "our DFT code", "known_error": "In our tests on over 100 crystals, our DFT code's and VASP's mean charges of an element differed by 0.01 e in the median, and by about 0.3 e at most, in perchlorates, where our DFT code's match a calculation with all the electrons."}, "notes": ["Sites are numbered by element in the order of the structure's list, and are given only where an element's atoms differ by 0.05 e or more.", "A Bader charge is not an oxidation state: in a salt it's usually smaller, and in an alloy it also counts how the atoms share the space.", "Our own script averages the atoms' charges, and gives any maximum of the density on a bond between two like atoms of a non-metal or metalloid to those atoms.", "Electrons between the atoms, as in an electride, count as an atom's unless the density has a maximum there."], "values": {"mean_charges_e": {"Sc": 1.67, "Rh": -0.45, "P": -0.59}, "charges_of_unlike_sites_e": {"Rh1": -0.14, "Rh2": -0.5}, "mean_basin_volumes_Å3": {"Sc": 9.9, "Rh": 16.0, "P": 16.3}}, "structure": {"cell": {"a": 7.928}, "sites": [["Sc", "8c", 0.25, 0.25, 0.25], ["Rh", "2a", 0, 0, 0], ["Rh", "12d", 0.25, 0, 0.5], ["P", "12e", 0.3193, 0, 0]], "relaxed_in": "r²SCAN", "starting_structure": "a calculated one from the Alexandria database"}, "ground_state": {"method": "r²SCAN", "program": "our DFT code", "energy_above_hull_meV_per_atom": 47, "magnetic_order": "none"}, "run_times": {"this_property": ["Our DFT code, r²SCAN single point with Bader charges (17 atoms, 7×7×7 k-mesh): 27 s on 4 vCPUs (AMD EPYC)."]}}